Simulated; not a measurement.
{"formula": "AgZn2GaS4", "space_group": "I-42m", "property": "Pockels effect", "method": {"name": "r²SCAN perturbation theory for χ⁽²⁾, the Raman tensors, the Born charges and the vibrations at Γ, in a clamped cell at 0 K and at low optical frequency", "program": "The DFT code, with our own scripts for combining those by Veithen, Gonze and Ghosez's formula", "known_error": "In our tests on ten bulk crystals with gaps over 1.5 eV in r²SCAN, a main entry was typically 16% from the measured one and 0.6 to 1.3 times it, but three or four times off against films of AlN and GaN, and other entries were rougher."}, "notes": ["r is in Voigt's notation, with x, y and z along a, b and c. Symmetry gives the entries that aren't listed, and all change sign in the inverted crystal.", "Each largest value is over all polarisations of the light and directions of the field. The field's sense, which isn't given, is the one that makes r positive, and its parts' signs follow that.", "A field E changes the refractive index n by −n³rE/2.", "The remaining notes are on the crystal's structure and ground state.", "r²SCAN puts Cu's and Ag's filled d levels too high, so such a compound's gap is typically 0.6 to 1.1 eV too narrow, and can close."], "values": {"largest_r_pm_per_V": 2.59, "largest_n3r_pm_per_V": 36.6, "largest_n3r_over_the_permittivity_along_the_field_pm_per_V": 4.14, "of_the_largest_r": {"light_polarised": "at θ = 54° from z and φ = 45° from x", "field": "at θ = 57° from z and φ = 45° from x", "electrons_part_pm_per_V": 1.69, "ions_part_pm_per_V": 0.9, "clamped_permittivity_along_the_field": 8.84, "vibrations_that_give_most": [{"frequency_cm-1": 239, "part_pm_per_V": 0.39, "kinetic_energy": "73% on S and 21% on Zn"}, {"frequency_cm-1": 263, "part_pm_per_V": 0.36, "kinetic_energy": "72% on S and 15% on Zn"}, {"frequency_cm-1": 287, "part_pm_per_V": 0.26, "kinetic_energy": "74% on S and 21% on Zn"}]}, "r_pm_per_V": {"r41": 2.27, "r63": 2.18}, "electrons_parts_pm_per_V": {"r41": 1.47, "r63": 1.45}, "ions_parts_pm_per_V": {"r41": 0.8, "r63": 0.74}, "refractive_indices_for_light_polarised": {"across c": 2.424, "along c": 2.405}}, "structure": {"cell": {"a": 5.553, "c": 10.637}, "sites": [["Ag", "2a", 0, 0, 0], ["Zn", "4d", 0, 0.5, 0.25], ["Ga", "2b", 0, 0, 0.5], ["S", "8i", 0.2313, 0.2313, 0.3702]], "relaxed_in": "r²SCAN", "starting_structure": "a calculated one, made by putting other elements into a structure from the Materials Project or the Crystallography Open Database and relaxing it with the learned potential PET-OMat"}, "ground_state": {"method": "r²SCAN", "program": "dft", "energy_above_hull_meV_per_atom": 10, "magnetic_order": "none"}, "notes_on_the_results": {"notes": ["The electrons' response keeps r²SCAN's own gap, which is about 2.0 eV on its k-mesh, though a mesh can miss the band edges. The cell is clamped, as above its acoustic resonances, so the part that a piezoelectric strain adds is left out.", "The product n³r is largest for about the same light and field as r.", "The ratio of n³r to the clamped permittivity along the field is largest for about the same light and field as r."]}, "run_times": {"this_property": ["r²SCAN DFPT Raman tensors and χ⁽²⁾ with their ground state (8 atoms, 4×4×4 k-mesh, 7×7×7 k-mesh for the density and further k-points of its own for the field's response): 57 s on 16 vCPUs (AMD EPYC).", "r²SCAN DFPT Γ-point phonons, permittivity and Born charges with their ground state (8 atoms, 5×5×5 k-mesh, 5×5×5 k-mesh for the density and further k-points of its own for the field's response): 24 s on 16 vCPUs (AMD EPYC).", "Together these used 22 vCPU-minutes."]}}